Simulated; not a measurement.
{"formula": "NaNi2NpO6", "space_group": "R3", "property": "band gap", "method": {"name": "HSE06, without phonons or spin–orbit coupling, but for the values that name the coupling", "program": "dft", "known_error": "In our tests on 44 magnetic insulators of 3d metals, HSE06 missed the measured gap, mostly an edge of absorption, by 0.7 eV on average, and was usually too wide."}, "notes": ["Whether the gap is direct is judged in the zone of the magnetic cell, which is twice as large as the crystal's primitive cell and folds its bands.", "That is with the moments along c, and is only an estimate, since a magnet's band edges may be other states in the two methods.", "The remaining notes are on the crystal's structure and ground state.", "r²SCAN+U can choose the wrong magnetic order, or give one to a crystal that really has none."], "values": {"band_gap_eV": 2.45, "gap_type": "indirect", "least_direct_gap_eV": 2.48, "band_gap_with_spin_orbit_eV": 2.27, "sizes_of_the_largest_moments_within_atomic_spheres_μB": {"Ni": 1.69}}, "structure": {"cell": {"a": 5.28, "c": 14.531}, "sites": [["Na", "3a", 0, 0, 0], ["Ni", "3a", 0, 0, 0.1995], ["Ni", "3a", 0, 0, 0.7137], ["Np", "3a", 0, 0, 0.5158], ["O", "9b", 0.0073, 0.3365, 0.7814], ["O", "9b", 0.0664, 0.7091, 0.2716]], "relaxed_in": "r²SCAN+U (U = 2.4 eV on Ni)", "starting_structure": "a calculated one from the Alexandria database"}, "ground_state": {"method": "r²SCAN+U", "program": "dft", "energy_above_hull_meV_per_atom": 116, "band_gap_eV": 0.88, "band_gap_with_spin_orbit_eV": 0.7, "magnetic_order": "antiferromagnetic"}, "notes_on_the_results": {"notes": ["The gap with spin–orbit coupling is HSE06's, less the 0.18 eV that the coupling takes from the gap in r²SCAN+U on this structure."]}, "run_times": {"this_property": ["HSE06 single point (20 atoms, 32 k-points, spin-polarised): 4.7 min on 16 vCPUs (Intel Xeon)."]}}